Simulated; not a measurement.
{"formula": "CoZnSb", "space_group": "F-43m", "property": "relaxed structure and formation energy", "method": {"name": "r²SCAN", "program": "our DFT code", "known_error": "On compounds other than oxides and halides in our tests, it missed measured formation enthalpies by 0.06 eV per atom and volumes by 1.6% on average. Its competing phases and elements may have used any of our builds. Put on one zero, their energies agreed within 0.13 meV per atom in nine of ten, but about one magnetic run in fifty ended in another state."}, "notes": ["A learned potential took the relaxation's first steps, and DFT finished it. No distortion of lower symmetry was looked for, except any that an order of spins or orbitals brings, so the crystal may be unstable against one.", "The values with spin–orbit coupling rest on a further run, with no atom moved. All the others leave it out.", "The hull is built from a list of measured and predicted phases of these elements, in the same method. Most of those were relaxed by a learned potential and then loosely by DFT, which in a few left the potential's cell as it was.", "In our tests the cohesive energies of 22 transition metals missed by 0.4 eV per atom on average, and a compound carries its elements' errors in proportion.", "The states at the Fermi level are averaged over about 0.1 eV.", "Our list of phases has no other structure of this formula, so none was compared.", "r²SCAN puts the magnetic metals Cr, Fe and Co too low in energy beside many of their compounds, so one that has been made can seem unstable, most of all where that element is among its competing phases. In our tests, the formation energies of CoSb, Co₂P, Zr₂Co, HfCo₂, FeGe, FeSi and Cr₃Si lay about 0.1 to 0.2 eV per atom above measured ones, but those of Pt's alloys with Cr or Fe (CrPt₃, FePt, FePt₃ and Fe₃Pt) lay about as far below."], "structure": {"cell": {"a": 5.845}, "sites": [["Co", "4a", 0, 0, 0], ["Zn", "4c", 0.25, 0.25, 0.25], ["Sb", "4d", 0.75, 0.75, 0.75]], "relaxed_in": "r²SCAN", "before_relaxation": {"source": "a calculated one from the Open Quantum Materials Database", "space_group": "F-43m", "cell": {"a": 5.896}, "sites": [["Co", "4a", 0, 0, 0], ["Zn", "4c", 0.25, 0.25, 0.25], ["Sb", "4d", 0.75, 0.75, 0.75]]}}, "values": {"formation_energy_eV_per_atom": 0.011, "energy_above_hull_meV_per_atom": 113, "cohesive_energy_eV_per_atom": 2.9, "band_gap_eV": 0.0, "states_at_fermi_level_per_eV_per_atom": 0.68, "unenhanced_sommerfeld_coefficient_mJ_per_K2_per_mol_of_atoms": 1.61, "density_g_per_cm3": 8.18, "volume_Å3_per_atom": 16.64, "magnetic_order": "none", "list_of_orders": [{"order": "spins opposed in half of the Co–Co pairs at 4.13 Å (0.3 μB on Co)", "energy_meV_per_magnetic_atom": -0.9}, {"order": "no moments", "energy_meV_per_magnetic_atom": 0}], "formation_energy_with_spin_orbit_eV_per_atom": 0.013, "band_gap_with_spin_orbit_eV": 0.0, "states_at_fermi_level_with_spin_orbit_per_eV_per_atom": 0.69, "dimensions_of_bonding": 3, "is_polar": false, "nearest_neighbours_Å": {"Co–Sb": 2.53, "Co–Zn": 2.53}, "neighbours": {"Co": "4 Sb at 2.53 Å and 4 Zn at 2.53 Å", "Zn": "4 Co at 2.53 Å and 6 Sb at 2.92 Å", "Sb": "4 Co at 2.53 Å and 6 Zn at 2.92 Å"}, "lowest_mixture_of_other_formulas": [{"formula": "Co2Zn3", "space_group": "P4_132", "share_of_atoms": 0.556, "formation_energy_eV_per_atom": -0.069, "structure_is_from": "our own calculations"}, {"formula": "CoSb3", "space_group": "Im-3", "share_of_atoms": 0.444, "formation_energy_eV_per_atom": -0.142, "structure_is_from": "the Materials Project"}], "energy_above_that_mixture_meV_per_atom": 113}, "repeats": [{"of": "relaxation and ground state", "report": ["VASP relaxed CoZnSb again in r²SCAN, from our DFT code's structure but with its own starting spins, with VASP's own PAW files and energies of the elements. Our DFT code's values are in brackets.", "It has space group F-43m, with a = 5.847 Å (5.845 Å).", "Formation energy: 0.017 eV per atom (0.011).", "Volume: 16.66 Å³ per atom (16.64).", "Gap: 0.00 eV (0.00)."], "run_times": {"this_calculation": ["The learned potential PET-OMat, finite-difference Hessian to precondition DFT's relaxation, 5 runs (3 atoms): 7 to 9 s each on 4 vCPUs (Intel Xeon), summing to 42 s."]}}], "notes_on_the_results": {"notes": ["The formation energy is relative to ferromagnetic fcc Co (lower in r²SCAN than its usual form), hcp Zn and rhombohedral Sb.", "The relaxed crystal is itself among the listed phases, one built by analogy with a form of NiZnSb.", "This is the lowest state found from five collinear starts. The list's distances and energies, per Co, are from rougher runs with fewer k-points, on the structure relaxed from parallel spins. With the two compared states relaxed and with the full k-points, the lowest of them no longer lies lower."]}, "run_times": {"relaxation_and_ground_state": ["The learned potential PET-OMat, first guess at the structure, which DFT may not use (3 atoms): 9 s on 4 vCPUs (Intel Xeon).", "Our DFT code, r²SCAN single point, 8 runs: from 5 s (3 atoms, 9×9×9 k-mesh, light settings) to 19 s (6 atoms, 432 k-points, spin-polarised, light settings) on 4 vCPUs (AMD EPYC), summing to 69 s.", "Our DFT code, r²SCAN single point, 2 runs (6 atoms, 2,048 k-points, spin-polarised): 17 to 19 s each on 16 vCPUs (AMD EPYC).", "Our DFT code, r²SCAN relaxation, 2 runs (3 atoms): 7 s (9×9×9 k-mesh, 5 steps) and 12 s (16×16×16 k-mesh, 4 steps) on 4 vCPUs (AMD EPYC).", "Our DFT code, r²SCAN single point with band energies (3 atoms, 1,024 k-points, bands at 145 k-points): 8 s on 4 vCPUs (AMD EPYC).", "Our DFT code, r²SCAN single point with density of states (3 atoms, 14×14×14 k-mesh): 12 s on 4 vCPUs (AMD EPYC).", "Our DFT code, r²SCAN+SOC single point with density of states (3 atoms, 14×14×14 k-mesh): 11 s on 16 vCPUs (AMD EPYC).", "Together these used 20 vCPU-minutes."]}}